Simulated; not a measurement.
{"formula": "TlSnBrF2", "space_group": "P2_1/m", "property": "band gap", "method": {"name": "HSE06, without phonons or spin–orbit coupling, but for the values that name the coupling", "program": "dft", "known_error": "In our tests on ten halides of Tl or Pb, HSE06 without spin–orbit coupling missed the measured gap by 0.3 eV on average, either way."}, "notes": ["HSE06's band edges were sought on its k-mesh, at points where the ground state's bands lie at or near their edges, and where its own levels pointed to a narrower gap. So a place that symmetry doesn't fix is usually taken from those bands, and is only rough.", "The change that spin–orbit coupling makes to the gap is from HSE06 made self-consistent with it.", "In our tests on five halides of Tl or Pb, HSE06's gap with the coupling was 0.4 to 1.0 eV narrower than the measured one.", "Coordinates of k are in the reciprocal axes of the conventional cell."], "caution": "The crystal's structure or ground state is in some doubt; see the notes after the results.", "values": {"band_gap_eV": 3.44, "gap_type": "indirect", "valence_top_at": "zone-boundary point k = (0.5, 0, 0)", "conduction_bottom_at": "near k = (0.5, 0.46, 0)", "least_direct_gap_eV": 3.59, "least_direct_gap_at": "near k = (0.5, 0.46, 0)", "band_gap_with_spin_orbit_eV": 3.28, "least_direct_gap_with_spin_orbit_eV": 3.43}, "structure": {"cell": {"a": 6.233, "b": 4.334, "c": 9.058, "beta": 101.3}, "sites": [["Tl", "2e", 0.1816, 0.25, 0.4254], ["Sn", "2e", 0.2059, 0.25, 0.9248], ["Br", "2e", 0.6053, 0.25, 0.2996], ["F", "2e", 0.9386, 0.25, 0.0562], ["F", "2e", 0.9537, 0.25, 0.7447]], "relaxed_in": "r²SCAN+rVV10", "starting_structure": "a calculated one from the Alexandria database"}, "ground_state": {"method": "r²SCAN+rVV10", "program": "dft", "energy_above_hull_meV_per_atom": 33, "band_gap_eV": 2.96, "band_gap_with_spin_orbit_eV": 2.8, "magnetic_order": "none"}, "notes_on_the_results": {"notes": ["The remaining notes are on the crystal's structure and ground state.", "The crystal's relaxation moved far from the starting structure."]}, "run_times": {"this_property": ["HSE06 single point with band energies, 2 runs (10 atoms): 12 s (18 k-points, bands at 3 k-points) and 27 s (36 k-points, bands at 8 k-points) on 16 vCPUs (Intel Xeon).", "HSE06+SOC single point with band energies (10 atoms, 18 k-points, bands at 3 k-points): 39 s on 16 vCPUs (AMD EPYC).", "Together these used 21 vCPU-minutes."]}}